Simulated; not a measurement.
{"formula": "Ba4InGe3", "space_group": "Pmm2", "property": "orbital make-up of the electronic states", "method": {"name": "r²SCAN, with Löwdin's projections of the states", "program": "our DFT code", "known_error": "In our tests on 61 crystals, our DFT code and VASP agreed within 0.05 eV on a centre and 1 point on a share nine times in ten, but another choice of orbitals often changes a share by 10 to 60% of itself, and typically moves a centre by 0.1 eV, or by 0.3 for an early metal's d and 0.7 for a metal's p."}, "notes": ["Our DFT code projects the states on free atoms' orbitals, made orthogonal by Löwdin's method, and our own script averages over energy, so counts and shares are approximate.", "A shell's centre is the mean energy of the middle 80% of its filled states, over all its element's atoms, and its marks are the means around their 10% and 90% points. Its count includes its share of the bonds, so a formally empty shell has one too.", "Energies are from the Fermi level, and states are counted down to −17 eV. A shell may have gaps between its marks, so its centre is a mean and needn't be a level. Weight in a distant band can pull a mark far out, and the centre too.", "Densities of states are of both spins, and are converged to about 5%, except beside narrow peaks and in dips. Those at the Fermi level are averaged over about 0.1 eV, so beside a steep edge they take in its tail.", "The rest of the states lies in shells that aren't named, such as most elements' outer s, or in no orbital, as between the atoms. Most metals' empty p shells aren't projected on, so their neighbours' counts and shares take in part of that weight.", "The empty d shell of Ba is projected on for the shares, and not for the counts.", "The d shell of Ba is wide enough to take in part of the neighbours' states, so its weight at the Fermi level can be too high.", "These states are calculated without spin–orbit coupling, which would split Ba 5p and In 5p."], "caution": "The crystal's structure or ground state is in some doubt; see the notes after the results.", "values": {"filled_shells": {"Ba 5p": {"electrons_per_atom": 6.0, "centre_eV": -14.09, "lower_mark_eV": -14.4, "upper_mark_eV": -13.8}, "In 5s": {"electrons_per_atom": 1.5, "centre_eV": -5.16, "lower_mark_eV": -8.3, "upper_mark_eV": -2.8}, "In 5p": {"electrons_per_atom": 2.7, "centre_eV": -1.72, "lower_mark_eV": -8.2, "upper_mark_eV": -0.3}, "Ge 4s": {"electrons_per_atom": 1.6, "centre_eV": -7.89, "lower_mark_eV": -9.5, "upper_mark_eV": -5.0}, "Ge 4p": {"electrons_per_atom": 3.6, "centre_eV": -1.74, "lower_mark_eV": -5.5, "upper_mark_eV": -0.7}}, "states_at_the_fermi_level_per_eV_per_atom": 0.35, "mean_states_per_eV_per_atom_in_ranges_from_the_fermi_level": {"−1.5 to 0 eV": 0.7, "−0.3 to 0 eV": 0.26, "0 to 0.3 eV": 0.37, "0 to 1.5 eV": 0.67}, "shares_at_the_fermi_level_percent": {"Ba 5d": 50, "In 5p": 28, "Ge 4p": 14, "Ge 4s": 1, "In 5s": 1, "the rest": 6}, "states_at_the_fermi_level_per_eV_per_atom_of_its_element": {"Ba 5d": 0.35, "In 5s": 0.014, "In 5p": 0.79, "Ge 4s": 0.014, "Ge 4p": 0.13}}, "structure": {"cell": {"a": 4.454, "b": 5.11, "c": 12.393}, "sites": [["Ba", "1a", 0, 0, 0], ["Ba", "1b", 0, 0.5, 0.4794], ["Ba", "1c", 0.5, 0, 0.2607], ["Ba", "1d", 0.5, 0.5, 0.7686], ["In", "1a", 0, 0, 0.6877], ["Ge", "1b", 0, 0.5, 0.1908], ["Ge", "1c", 0.5, 0, 0.5521], ["Ge", "1d", 0.5, 0.5, 0.0664]], "relaxed_in": "r²SCAN", "starting_structure": "a calculated one from the Alexandria database"}, "ground_state": {"method": "r²SCAN", "program": "our DFT code", "energy_above_hull_meV_per_atom": 18, "magnetic_order": "ferromagnetic", "kind_of_order_is_decided_in_this_method": false}, "notes_on_the_results": {"notes": ["Within 1.5 eV of the Fermi level the density of states, per eV and atom and averaged over about 0.1 eV, is highest (1.09) at −1.00 eV. It stays above half of that from −1.63 to −0.48 eV, which reaches beyond those 1.5 eV. Within 1.5 eV of the Fermi level it is lowest (0.24) at −0.15 eV.", "The remaining notes are on the crystal's structure and ground state.", "The magnetic order is undecided, since no order with opposed spins was tried. DFT often gives a metal weak moments that the real one lacks, so this one's may not be real."]}, "run_times": {"this_property": ["Our DFT code, r²SCAN single point with density of states, 2 runs (8 atoms, 168 k-points, 1,170-point k-mesh for the density of states, spin-polarised): 2.1 to 2.5 min each on 16 vCPUs (AMD EPYC).", "Of these, the runs added for the analysis of the shells (methods run: r²SCAN) used 33 vCPU-minutes.", "Of these, the runs added for the analysis of the Fermi level (methods run: r²SCAN) used 39 vCPU-minutes.", "A calculation may also rest on runs that weren't added for it."]}}